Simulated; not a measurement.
{"formula": "ZnInGaO4", "space_group": "R3m", "property": "point defect", "of": {"defect": "Ta on Zn's site"}, "method": {"name": "HSE06 supercell at one k-point, with the atoms relaxed from where r²SCAN left them after a search in PBEsol, and corrected for its size, with r²SCAN's changes of energy in a larger supercell of 175 atoms", "program": "VASP 6.6.1, with our DFT code for the band gap and the permittivities, and pydefect 0.10.1 for the correction", "known_error": "Twelve levels of V to Ni in five semiconductors, none an oxide or halide, lay 0.2 eV too near the valence band on average and up to 0.75; those tests had no larger supercell, no relaxation in the hybrid and no 4d or 5d guest. This method failed a later check on impurities of many sorts, though it would have passed without the cases in Ge. It missed 11 of 52 measured levels, and we allowed at most a fifth. With each missed one put at a band edge, it was off by 17% of the gap on average, and a guess of mid-gap by 24%. That leaves out 54 more, which it hadn't settled or hadn't been run for. Of the 33 in hosts other than Ge it missed 2, and was off by 9%, against that guess's 24%."}, "notes": ["Charges from +3 to +1 were calculated, in a supercell of 63 atoms whose images lie 9.9 Å apart. There, at one mean-value k-point, away from Γ, VASP relaxed eleven defect structures with PBEsol, and then, with r²SCAN, the best at each charge that the defect held. A relaxation stops, often at its first step in the second functional, once it is predicted to gain under 4 meV more in the first or 8 meV in the second, and that gain is counted. One that runs out of steps may have up to 50 meV left. The size correction (after Kumagai and Oba) uses a static permittivity of 9.4 to 13.0 by axis.", "Where Ta has a partly filled d or f shell, its levels are less sure, since its starting structures and spins come from semilocal functionals, and a hybrid too can misplace such a shell.", "Each charge's spin was chosen at a k-point that splits degenerate levels, and in PBEsol unless another came close there, so a higher one may be the true one. Only the nearest neighbours are listed, so longer bonds may be left out.", "Spin–orbit coupling is left out, though it is strong in the 5d shell of Ta, so any level or spin that involves that shell is less sure.", "The remaining notes are on the crystal's structure and ground state.", "The gap of an oxide of Zn, Cd, In or tetravalent Sn in r²SCAN is often half the real one."], "caution": "Some of these results are doubtful; see the notes after them.", "structure": {"cell": {"a": 3.311, "c": 25.764}, "sites": [["Zn", "3a", 0, 0, 0], ["In", "3a", 0, 0, 0.2157], ["Ga", "3a", 0, 0, 0.4316], ["O", "3a", 0, 0, 0.0977], ["O", "3a", 0, 0, 0.3553], ["O", "3a", 0, 0, 0.5074], ["O", "3a", 0, 0, 0.9235]], "relaxed_in": "r²SCAN", "starting_structure": "a calculated one from the Materials Project"}, "values": {"host_band_gap_eV": 3.03, "stable_charges": null, "transition_levels": [{"charges": "+3/+2", "above_valence_band_eV": null, "below_conduction_band_eV": null}, {"charges": "+2/+1", "above_valence_band_eV": null, "below_conduction_band_eV": null}, {"charges": "+1/0", "above_valence_band_eV": null, "below_conduction_band_eV": null}]}, "ground_state": {"method": "r²SCAN", "program": "our DFT code", "energy_above_hull_meV_per_atom": 22, "magnetic_order": "none"}, "notes_on_the_results": {"notes": ["VASP then relaxed the perfect cell and two of the defect's structures in HSE06, on the same lattice. The perfect cell's atoms moved by up to 0.02 Å, which gained 0.02 eV, and the defect's structures were given the same moves beforehand. The valence-band top is the perfect cell's highest level, moved by r²SCAN's step from its k-point to the true top. The gap of 3.03 eV is HSE06's by our DFT code on r²SCAN's structure, plus the 0.02 eV by which relaxing widened it at the cell's k-point.", "With r²SCAN, VASP also relaxed the states that are stable or nearly so in a larger supercell, of 175 atoms whose images lie 12.8 Å apart, and corrected them likewise. That changed their energies by −0.18 eV at +3. HSE06 wasn't run in that cell, and its energies at those charges are given the same changes.", "As the Fermi level rises through the gap, the defect's charge seems to go from +3 to +2, then +1, then 0. (+3/+2) isn't settled: at a charge of +2, no state was found that holds its electron, but with a calculated band mass of 0.23 free-electron masses that would be bound too tightly for a hydrogen-like model. (+2/+1) isn't settled: at a charge of +2, no state was found that holds its electron, but with a calculated band mass of 0.23 free-electron masses that would be bound too tightly for a hydrogen-like model. (+1/0) isn't settled: at a charge of +1, a further electron may well be held like the one before it, but this method can't show by how much. It isn't known whether the defect can turn negative.", "Counting from the valence-band top, the study from r²SCAN's energies, in HSE06's gap of 3.01 eV on r²SCAN's structure, has (+3/+2) not settled; (+2/+1) not settled; (+1/0) not settled. Not all of that study's levels are settled.", "At a charge of +3, it has 4 O at 1.87 Å, where Zn had 4 O at 1.99 Å.", "In HSE06 some of the charge is in a band at a charge of +2, so that state is left out.", "The defect's own relaxation in HSE06 gained 0.03 eV at +3.", "These further numbers aren't settled. A state at a charge of +2 isn't counted, since some of the charge is in a band. If it is counted, then by HSE06's own states, at +3 and +2, (+3/+2) lies 0.11 eV inside the conduction band. The energy of so spread an electron depends on the cell. At its one k-point, the perfect crystal's lowest empty level lies 0.98 eV above the conduction-band bottom, and the electron gains up to 0.18 eV by exchange with itself.", "HSE06 often makes so wide a gap too narrow, by a few tenths of an eV or, in the widest, by over 2 eV, so levels may lie further from one edge or both than is given, and one just inside the true gap may be missed.", "This defect has settled charges or levels only in r²SCAN, so no other functional confirms them.", "Across a series of dopants on Zn's site in this crystal, r²SCAN, HSE06 and DD-RSH-CAM mostly agree on the trend of the levels that all three give as values. Among 15 dopants, 74 pairs of those levels have the same charges and lie at least 5% of the gap apart in some functional, and all three put 62 of these pairs in the same order. That leaves out any level that one of them doesn't settle, on which they may agree less. On whether a dopant can turn positive, negative, both or neither anywhere in the gap, they agree for 13 of the 15 whose stable charges all three give."]}, "run_times": {"this_property": ["Our DFT code, r²SCAN single point (7 atoms, 121 k-points): 4 s on 4 vCPUs (AMD EPYC).", "Our DFT code, HSE06 single point with band energies (7 atoms, 121 k-points, bands at 3 k-points): 31 s on 16 vCPUs (AMD EPYC).", "Our DFT code, r²SCAN single point with band energies (7 atoms, 432 k-points, bands at 4 k-points): 5 s on 4 vCPUs (AMD EPYC).", "Our DFT code, r²SCAN DFPT Γ-point phonons, permittivity and Born charges with their ground state (7 atoms, 256 k-points, further k-points of its own for the field's response): 15 s on 16 vCPUs (AMD EPYC).", "pydefect, finite-size charge corrections, 15 runs: 2 to 3 s each on 4 vCPUs, summing to 35 s.", "Its runs, timed or not, include those on the perfect crystal, and the semilocal search for the defect's structures."]}}